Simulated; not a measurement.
{"formula": "BaGeTeO6", "space_group": "P-6c2", "property": "surface energy and band edges", "of": {"face": "(1 0 -1 1)", "terminations": ["O, with Ge at 0.17 Å and O at 0.77 Å beneath it as cut", "O, with Ba at 0.67 Å beneath it as cut"]}, "method": {"name": "r²SCAN on a slab, with HSE06 for the band edges that are marked so", "program": "dft", "known_error": "We haven't tested such a face's values against measurement."}, "notes": ["The cut isn't flat, but goes round some atoms.", "The cut breaks 6.3 Ba–O (2.69 Å), 4.7 Ge–O (1.91 Å) and 1.6 Te–O (1.93 Å) bonds per nm², for the two new faces together.", "The slab's two sides differ, so its energy and stress are their means, and any pair of numbers is in the order of the terminations.", "The slab is bare and stoichiometric. A learned potential (PET-OMat) chose its cut and starting positions, from which r²SCAN relaxed it, with its middle held. A reconstruction may have been missed.", "The values leave out spin–orbit coupling.", "The remaining notes are on the crystal's structure and ground state.", "The gap in r²SCAN is typically 20 to 30% too narrow, by our tests."], "caution": "Some of these results are doubtful; see the notes after them.", "values": {"mean_surface_energy_J_per_m2": 1.1, "ionisation_energy_eV": null, "electron_affinity_eV": null, "mean_tensile_surface_stress_averaged_over_directions_N_per_m": 0.1, "outer_atoms_move_out_from_slab_middle_A": [{"O": 0.11}, {"O": 0.12}]}, "structure": {"cell": {"a": 5.109, "c": 11.669}, "sites": [["Ba", "2b", 0, 0, 0.25], ["Ge", "2c", "1/3", "2/3", 0], ["Te", "2e", "2/3", "1/3", 0], ["O", "12l", 0.0039, 0.3885, 0.093]], "relaxed_in": "r²SCAN", "starting_structure": "a calculated one from the Open Quantum Materials Database", "slab": {"atoms": 90, "thickness_A": 20.7, "surface_cell": {"a": 5.11, "b": 12.74, "gamma": 78.4}}}, "ground_state": {"method": "r²SCAN", "program": "dft", "energy_above_hull_meV_per_atom": 0, "magnetic_order": "none"}, "notes_on_the_results": {"notes": ["Once relaxed, the slab seems to have an electric field inside, which tilts its levels from one face to the other. So its levels are unreliable, and aren't given as values.", "The slab has a gap of at most 0.2 eV, because its faces have states of their own or charge passes between them. Moments or a larger reconstruction could widen the gap and lower the energy.", "The surface stress isn't converged with thickness: a thinner slab gives 0.3 N/m."]}, "run_times": {"this_property": ["The learned potential PET-OMat, first guess at the structure, which DFT may not use (18 atoms): 10 s on 4 vCPUs (AMD EPYC).", "The learned potential PET-OMat, screening and relaxations of candidate slabs, 4 runs (at most 128 atoms): from 75 s (1 face) to 7.5 min (13 faces) on 16 vCPUs (Intel Xeon), summing to 13 min.", "r²SCAN single point, 17 runs: from 34 s (54 atoms, 8 k-points, cell with vacuum) to 8.7 min (108 atoms, 44 k-points, cell with vacuum) on 16 vCPUs (AMD EPYC), summing to 55 min.", "r²SCAN single point, 7 runs: from 22 s (18 atoms, 48 k-points) to 70 s (36 atoms, 12 k-points, cell with vacuum) on 4 vCPUs, summing to 4.8 min.", "r²SCAN relaxation in a fixed cell (36 atoms, 8 k-points, cell with vacuum, 7 steps): 87 s on 4 vCPUs (Intel Xeon Platinum 8488C).", "r²SCAN relaxation in a fixed cell, 4 runs (cell with vacuum): from 41 s (72 atoms, 8 k-points, 2 steps) to 5.0 min (90 atoms, 24 k-points, 5 steps) on 16 vCPUs (AMD EPYC), summing to 9.2 min.", "r²SCAN single point with band energies, 2 runs (cell with vacuum): 2.8 min (72 atoms, 12 k-points, bands at 29 k-points) and 7.8 min (90 atoms, 55 k-points, bands at 22 k-points) on 16 vCPUs (AMD EPYC).", "r²SCAN single point with band energies (18 atoms, 32 k-points, bands at 1 k-point): 12 s on 4 vCPUs (AMD EPYC).", "HSE06 single point with band energies (18 atoms, 32 k-points, bands at 1 k-point): 29 s on 16 vCPUs (AMD EPYC).", "HSE06 single point, 2 runs (cell with vacuum): 7.4 min (36 atoms, 6 k-points) and 51 min (54 atoms, 8 k-points) on 16 vCPUs (AMD EPYC).", "Together these used 40 vCPU-hours.", "These runs were for 6 cuts of its faces together."]}}